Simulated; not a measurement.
{"formula": "MnSiS4", "space_group": "C2/m", "property": "electronic permittivity and Born charges", "method": {"name": "HSE06 perturbation theory, with the ions held, on the structure from r²SCAN+rVV10, in its magnetic order", "program": "dft", "known_error": "In our tests of HSE06 on 15 magnetic insulators, beside four in which it gave no value or didn't finish, the electronic permittivity was typically 6% from the measured one, and no crystal's mean error was much over 10%, except in two compounds of Eu, whose values were 20 and 51% too high, but no tested crystal was made of layers or chains."}, "notes": ["The indices and the reflectance, at normal incidence, hold well below the gap and above the vibrations, and the polarisability is by Clausius and Mossotti's relation. A single permittivity is a mean over directions, and the single index and the reflectance follow from the mean electronic permittivity. The principal indices are listed lowest first, and the birefringence is their spread.", "Tensors have x along a and y in the plane of a and b, and a Born tensor is that of the atom at its site's listed position, with a row for each direction of the field. An element's sites are numbered in the structure's order.", "The structure's stability wasn't tested in HSE06.", "The remaining notes are on the crystal's structure and ground state.", "Without a U, the gap in r²SCAN+rVV10 of a compound with moments on an open d shell can be several times too narrow.", "r²SCAN+rVV10 can choose the wrong magnetic order, or give one to a crystal that really has none."], "caution": "Some of these results are doubtful; see the notes after them.", "structure": {"cell": {"a": 12.881, "b": 3.308, "c": 5.762, "beta": 116.46}, "sites": [["Mn", "2a", 0, 0, 0], ["Si", "2d", 0, 0.5, 0.5], ["S", "4i", 0.1133, 0, 0.4501], ["S", "4i", 0.3867, 0, 0.0608]], "relaxed_in": "r²SCAN+rVV10", "starting_structure": "a calculated one from the Alexandria database"}, "values": {"electronic_permittivity": 9.49, "refractive_index": 3.08, "principal_refractive_indices": [2.267, 3.337, 3.494], "birefringence": 1.228, "reflectance_below_the_gap": 0.26, "electronic_polarisability_Å3_per_formula_unit": 19.4, "electronic_permittivity_tensor": [[6.5, 0, -2.52], [0, 12.2, 0], [-2.52, 0, 9.77]], "born_charges_e": [{"site": "Mn", "mean": 2.53, "tensor": [[0.86, 0, -1.0], [0, 4.35, 0], [-0.71, 0, 2.38]]}, {"site": "Si", "mean": 3.52, "tensor": [[2.14, 0, -1.96], [0, 4.06, 0], [-2.57, 0, 4.35]]}, {"site": "S1", "mean": -1.56, "tensor": [[-0.72, 0, 0.99], [0, -1.57, 0], [0.69, 0, -2.38]]}, {"site": "S2", "mean": -1.47, "tensor": [[-0.78, 0, 0.49], [0, -2.64, 0], [0.95, 0, -0.99]]}]}, "ground_state": {"method": "r²SCAN+rVV10", "program": "dft", "energy_above_hull_meV_per_atom": 40, "magnetic_order": "antiferromagnetic"}, "notes_on_the_results": {"notes": ["Light that passes straight through the layers has indices of 3.335 and 3.494, which differ by 0.160.", "Where the gap without exact exchange is narrow or closed, as it is here, HSE06's electronic permittivity can be far off."]}, "run_times": {"this_property": ["HSE06 single point (12 atoms, 48 k-points, spin-polarised): 28 s on 16 vCPUs (Intel Xeon).", "HSE06 DFPT permittivity and Born charges with their ground state (12 atoms, 48 k-points, further k-points of its own for the field's response, spin-polarised): 33 min on 32 vCPUs (Intel Xeon).", "Together these used 18 vCPU-hours."]}}